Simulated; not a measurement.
{"formula": "ZrCoSb", "space_group": "F-43m", "property": "relaxed structure and ground state", "method": {"name": "B3LYP", "program": "dft", "in_general": "The crystal is relaxed with density functional theory in a plane-wave PAW code, using B3LYP, a hybrid functional that was fitted to molecules, with a fifth of exact exchange, with spin. DFT starts from a learned potential's guess (PET-MAD or PET-OMat) where that lies near the starting structure, and from the starting structure too where the guess goes far. A few collinear magnetic orders are tried wherever a moment survives, and the relaxation keeps the starting symmetry unless such an order lowers it. All this is at 0 K, for perfectly ordered crystals, without zero-point energy, spin–orbit coupling, a Hubbard U or long-range dispersion forces. Here r²SCAN relaxes each crystal first and searches its magnetic orders. B3LYP then relaxes it again on a coarser k-mesh, and its energy is corrected to the usual mesh by the change that r²SCAN shows between the two. In HSE06, where we tested it, that leaves an error of about 2 meV per atom in an insulator, and up to 20 in a metal. Where both functionals give a crystal no moments and a gap of over 0.15 eV, and r²SCAN shows that the coarser mesh displaces its structure, that is corrected in the same way.", "caveats": ["The hcp Co that was compared keeps the crystal's symmetry. In our tests in HSE06, a state of its d orbitals with lower symmetry lay up to 0.11 eV per atom below that, though still above fcc Co."]}, "notes": ["The hcp Co that was compared keeps the crystal's symmetry. In our tests in HSE06, a state of its d orbitals with lower symmetry lay up to 0.11 eV per atom below that, though still above fcc Co."], "values": {"volume_Å3_per_atom": 19.03, "density_g_per_cm3": 7.91, "band_gap_eV": 1.97, "least_direct_gap_eV": 2.88, "magnetic_order": "none"}, "structure": {"cell": {"a": 6.112}, "sites": [["Zr", "4a", 0, 0, 0], ["Co", "4c", 0.25, 0.25, 0.25], ["Sb", "4b", 0.5, 0.5, 0.5]], "relaxed_in": "B3LYP", "starting_structure": "a calculated one from the Open Quantum Materials Database", "before_relaxation": {"space_group": "F-43m", "cell": {"a": 6.069}, "sites": [["Zr", "4a", 0, 0, 0], ["Co", "4c", 0.25, 0.25, 0.25], ["Sb", "4b", 0.5, 0.5, 0.5]]}}, "notes_on_the_results": {"notes": ["Relaxed ZrCoSb: space group F-43m, 3 atoms in the primitive cell, 19.03 Å³ per atom, 7.91 g/cm³", "Neighbours: Zr has 4 Co at 2.65 Å and 6 Sb at 3.06 Å. Co has 4 Sb at 2.65 Å and 4 Zr at 2.65 Å. Sb has 4 Co at 2.65 Å and 6 Zr at 3.06 Å.", "Elemental Sb couldn't be calculated in B3LYP, so there is no formation energy.", "Magnetism: no moments. No lower state with moments came from a search in r²SCAN, or from a start with high spins in B3LYP.", "r²SCAN had relaxed the crystal to 18.59 Å³ per atom.", "Band gap (B3LYP): 1.97 eV, indirect, from Γ to X. The least direct gap is 2.88 eV, at a point near k = (0.29, 0, 0). On this structure r²SCAN's gap is 1.20 eV, from L to X, and its least direct gap is 1.91 eV. Here k is in the reciprocal axes of the conventional cell."]}, "run_times": {"this_calculation": ["The learned potential PET-OMat, first guess at the structure, which DFT may not use (3 atoms): 7 s on 4 vCPUs (Intel Xeon).", "r²SCAN single point, 4 runs (3 atoms): from 4 s (5×5×5 k-mesh) to 5 s (864 k-points) on 4 vCPUs (Intel Xeon), summing to 19 s.", "r²SCAN relaxation (3 atoms, 6×6×6 k-mesh, 2 steps): 4 s on 4 vCPUs (Intel Xeon).", "B3LYP single point, 2 runs (3 atoms, 5×5×5 k-mesh): 9 s and 19 s (spin-polarised) on 16 vCPUs (Intel Xeon).", "B3LYP single point (3 atoms, 5×5×5 k-mesh, spin-polarised): 26 s on 16 vCPUs (Intel Xeon).", "B3LYP relaxation (3 atoms, 5×5×5 k-mesh, 4 steps): 8 s on 16 vCPUs (AMD EPYC).", "r²SCAN single point with band energies, 2 runs (3 atoms, 6×6×6 k-mesh): 3 s (bands at 9 k-points) and 4 s (bands at 45 k-points) on 4 vCPUs (Intel Xeon).", "B3LYP single point with band energies (3 atoms, 7×7×7 k-mesh, bands at 3 k-points): 20 s on 16 vCPUs (Intel Xeon).", "Together these used 24 vCPU-minutes."]}}